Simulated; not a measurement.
{"reaction": "Ru(tfac)2 → Ru(tfac) + tfac", "what": "Loss of tfac from bis(trifluoroacetylacetonato)ruthenium as a radical, in the gas", "ligands": {"tfac": "trifluoroacetylacetonato"}, "about": "Each species is calculated as one uncharged molecule in vacuum, in its lowest form found, whatever its form in a real solid, liquid or vapour. Molecules are chosen to fill series, and some have never been made.", "series": ["Loss of tfac from M(tfac)2 as a radical, in the gas", "Loss of X from RuX2 as a radical, in the gas"], "method": {"program": "The DFT code, in Gaussian basis sets, with all electrons and scalar relativity (X2C).", "structures": "Shapes, conformers and spins were searched with the learned potential OrbMol-v2. The lowest few of each spin were then relaxed in PBE0-D3(BJ), which also gave the harmonic vibrations. That used x2c-TZVPPall on C and H, and the energies' basis on other atoms.", "energies": "Single points on those structures, each with a search for lower electronic states, in x2c-TZVPPall (quadruple zeta from K on) with added diffuse functions, and with no counterpoise correction. Open shells are unrestricted, and so is a singlet where that lowers it. Each species has the spin that is lowest in ωB97M-V, which is the main method. ωB97M(2) is a double hybrid. Its second-order term can fail badly for a partly filled d shell, above all in the first row.", "thermal_terms": "An ideal gas at 1 bar, of rigid rotors with PBE0-D3(BJ)'s unscaled harmonic vibrations. The entropy of modes under about 100 cm⁻¹ is damped by Grimme's formula. Only one conformer counts, so entropies and free energies of floppy molecules are rough. All the methods share these terms, and the spin–orbit shift.", "charges_and_bond_orders": "Intrinsic charges and spin populations come from the DFT code's own form of intrinsic atomic orbitals, and bond orders are Wiberg–Mayer indices in similar orbitals.", "spin_orbit_coupling": "Its shift is that of self-consistent two-component PBE0, in a triple-zeta basis with spin–orbit core potentials on heavy atoms. A light degenerate radical has its first-order lowering instead, and a free F, Cl or Br atom has its hydride's shift plus that lowering (an atom's from the DFT code's built-in PBE atom)."}, "check_against_measurements": "This reaction counts as unchecked, as the check had too few cases like it. On 30 measured transition metals' bond enthalpies (nearly all to F, Cl or methyl, and none of them to Zr or Hf), ωB97M-V is off by a mean of 18 kJ/mol (4.8%), and passes the marks that were set beforehand.", "check_of_the_search": "Of 139 random reactions that were searched again, with 2.5 times the effort and other random starts, 0 of 263 species and 2 of 32 saddles came out over 4 kJ/mol lower. The largest fall in a barrier was 41 kJ/mol (13%). The reaction enthalpies moved by a mean of 0.1 kJ/mol (0.04%). That leaves out 1 whose repeat hadn't ended.", "doubts": ["Some of these results are doubtful; see the notes after them."], "products_less_reactants": {"enthalpy_at_298_K_kJ_per_mol": {"ωB97M-V": 434.8, "PBE0-D3(BJ)": 443.3, "r²SCAN-D4": 462.3, "ωB97M(2)": 450.5}, "agreement": "The 4 values agree on its sign. They span 27 kJ/mol, or 6% of ωB97M-V's.", "its_parts_kJ_per_mol": {"ωB97M-V electronic energy": 447.0, "spin–orbit shift": -1.3, "PBE0-D3(BJ) zero-point energy": -11.6, "heating to 298 K": 0.7}, "PBE0-D3(BJ)_entropy_at_298_K_J_per_mol_K": 220, "ωB97M-V_Gibbs_energy_at_1_bar_kJ_per_mol": {"298 K": 369, "500 K": 322, "700 K": 275}, "D3(BJ)_dispersion's_part_of_PBE0's_value_kJ_per_mol": 14.1}, "the_broken_bond_in_PBE0-D3(BJ)": {"ligand": "tfac", "binds": "by 2 of its 2 possible donor atoms", "distances_Å": {"Ru–O": [1.997, 1.998]}, "sum_of_those_bonds'_orders": 0.9, "ligand's_intrinsic_charge_e": -0.51, "ligand's_Bader_charge_e": -0.65, "electronic_energy_to_part_the_unrelaxed_fragments_kJ_per_mol": 521, "their_relaxation_afterwards_kJ_per_mol": {"the rest": -10, "the ligand": -55}}, "ceilings_on_the_rate": {"method": "A rough ceiling, as no path was searched: the equilibrium constant, times the rate at which the two products would rejoin if every collision of hard spheres 5 Å across did so, and at most kT/h. A barrier to rejoining, a change of spin or the need to line up makes the real rate lower, perhaps by powers of ten. It's the forward rate alone, in the high-pressure limit, so a small molecule at a reactor's pressure can be far slower, and a surface far faster. The rates aren't checked against measurements, and an error of 10 kJ/mol changes one 8-fold at 300 °C. The methods share their entropies, whose error can be tenfold too, and isn't in the spread.", "200 °C": {"log10_of_the_rate_per_s": {"ωB97M-V": -26.6, "PBE0-D3(BJ)": -27.6, "r²SCAN-D4": -29.7, "ωB97M(2)": -28.4}, "spread_across_methods_in_powers_of_ten": 3.0, "in_ωB97M-V": {"set_by": "the products' parting", "ΔH_kJ_per_mol": 433, "log10_of_the_prefactor_of_exp(−ΔH/RT)_per_s": 21.2}}, "300 °C": {"log10_of_the_rate_per_s": {"ωB97M-V": -18.2, "PBE0-D3(BJ)": -19.0, "r²SCAN-D4": -20.7, "ωB97M(2)": -19.7}, "spread_across_methods_in_powers_of_ten": 2.5, "in_ωB97M-V": {"set_by": "the products' parting", "ΔH_kJ_per_mol": 432, "log10_of_the_prefactor_of_exp(−ΔH/RT)_per_s": 21.2}}, "400 °C": {"log10_of_the_rate_per_s": {"ωB97M-V": -12.3, "PBE0-D3(BJ)": -13.0, "r²SCAN-D4": -14.5, "ωB97M(2)": -13.5}, "spread_across_methods_in_powers_of_ten": 2.1, "in_ωB97M-V": {"set_by": "the products' parting", "ΔH_kJ_per_mol": 431, "log10_of_the_prefactor_of_exp(−ΔH/RT)_per_s": 21.1}}}, "species": [{"species": "Ru(tfac)2", "name": "bis(trifluoroacetylacetonato)ruthenium", "formula": "C10H8F6O4Ru", "spin": "triplet", "⟨S²⟩_in_ωB97M-V": 2.008, "spins_tried": ["singlet", "triplet", "quintet"], "electronic_energies_of_other_low_spins_over_this_one_kJ_per_mol": {"singlet": {"ωB97M-V": 53.7, "PBE0-D3(BJ)": 61.4, "r²SCAN-D4": 64.0, "ωB97M(2)": 45.0}}, "starts_relaxed": {"by the learned potential": 102, "by DFT, until clearly higher": 10}, "in_PBE0-D3(BJ)": {"bonds_to_the_centre": [{"ligand": "tfac", "count": 2, "binds": "by 2 of its 2 possible donor atoms", "distances_Å": {"Ru–O": [1.997, 1.998]}, "sum_of_those_bonds'_orders": 0.9, "ligand's_intrinsic_charge_e": -0.51}], "angles_degrees": {"O–Ru–O": [88, 92, 180]}, "centre's_charge_e": {"intrinsic": 1.02, "Bader": 1.3}, "centre's_intrinsic_spin_population": 1.96, "dipole_moment_D": 0.0, "highest_filled_level_eV": -6.06, "orbital_gap_eV": 3.31, "zero_point_energy_kJ_per_mol": 475.2, "entropy_at_298_K_J_per_mol_K": 638, "strongest_harmonic_infrared_bands_[cm⁻¹,km/mol]": [[1196, 496], [1220, 354], [1253, 346], [1343, 630], [1633, 685]], "atoms_Å": "Ru 0.000 0.000 0.000; F -1.667 1.791 -3.957; C -2.328 0.728 -3.497; F -1.950 -0.332 -4.213; F -3.629 0.928 -3.726; C -2.016 0.508 -2.014; O -0.781 0.319 -1.811; C -3.051 0.536 -1.099; C -2.894 0.349 0.285; C -4.092 0.401 1.178; O -1.792 0.133 0.871; H -4.047 0.713 -1.472; H -4.180 -0.547 1.713; H -3.945 1.179 1.929; H -5.010 0.594 0.628; F 1.667 -1.785 3.960; C 2.327 -0.722 3.498; F 1.946 0.339 4.213; F 3.627 -0.920 3.729; C 2.016 -0.504 2.015; O 0.780 -0.318 1.812; C 3.051 -0.532 1.101; C 2.894 -0.347 -0.284; C 4.093 -0.399 -1.175; O 1.793 -0.133 -0.870; H 4.047 -0.707 1.475; H 4.174 0.542 -1.722; H 3.953 -1.188 -1.917; H 5.012 -0.579 -0.623"}}, {"species": "Ru(tfac)", "name": "(trifluoroacetylacetonato)ruthenium", "formula": "C5H4F3O2Ru", "spin": "doublet", "⟨S²⟩_in_ωB97M-V": 0.755, "spins_tried": ["doublet", "quartet", "sextet"], "electronic_energies_of_other_low_spins_over_this_one_kJ_per_mol": {"quartet": {"ωB97M-V": 9.1, "PBE0-D3(BJ)": 9.0, "r²SCAN-D4": 19.2, "ωB97M(2)": 22.4}}, "starts_relaxed": {"by the learned potential": 58, "by DFT, until clearly higher": 6}, "in_PBE0-D3(BJ)": {"bonds_to_the_centre": [{"ligand": "tfac", "count": 1, "binds": "by 2 of its 2 possible donor atoms", "distances_Å": {"Ru–O": [1.931, 1.935]}, "sum_of_those_bonds'_orders": 1.27, "ligand's_intrinsic_charge_e": -0.52}], "angles_degrees": {"O–Ru–O": [99]}, "centre's_charge_e": {"intrinsic": 0.52, "Bader": 0.73}, "centre's_intrinsic_spin_population": 1.06, "dipole_moment_D": 3.17, "highest_filled_level_eV": -5.54, "orbital_gap_eV": 3.54, "zero_point_energy_kJ_per_mol": 236.9, "entropy_at_298_K_J_per_mol_K": 442, "strongest_harmonic_infrared_bands_[cm⁻¹,km/mol]": [[1181, 255], [1214, 187], [1256, 128], [1341, 311], [1594, 180]], "atoms_Å": "Ru 0.000 0.000 0.000; F 0.033 5.094 -0.872; C 0.620 3.943 -1.210; F 1.924 4.063 -0.942; F 0.495 3.800 -2.533; C 0.027 2.744 -0.479; O 0.595 1.653 -0.809; C -1.010 2.936 0.421; C -1.665 1.947 1.173; C -2.770 2.329 2.106; O -1.394 0.701 1.137; H -1.348 3.951 0.558; H -3.680 1.789 1.838; H -2.508 2.036 3.125; H -2.969 3.397 2.084"}}, {"species": "tfac", "name": "the neutral radical of the trifluoroacetylacetonato ligand", "formula": "C5H4F3O2", "smiles": "CC(=O)C=C([O])C(F)(F)F", "spin": "doublet", "⟨S²⟩_in_ωB97M-V": 0.773}], "notes_on_the_results": {"doubts": ["In ωB97M-V the quartet of Ru(tfac) is only 9 kJ/mol higher, which is too little to be sure of its spin."]}, "run_times": ["search over shapes, conformers and spins, with the learned potential OrbMol-v2, 3 runs (14 to 29 atoms): 53 to 561 s each on 4 vCPUs (AMD EPYC).", "PBE0-D3(BJ) relaxations and vibrations, in the DFT code (29 atoms): 9,477 s on 16 vCPUs (AMD EPYC).", "single points in four functionals, with PBE0's charges and bond orders, in the DFT code, 2 runs (29 atoms): 718 to 1,562 s each on 16 vCPUs (AMD EPYC).", "PBE0-D3(BJ) relaxations and vibrations, in the DFT code, 2 runs (14 to 15 atoms): 89 to 2,164 s each on 8 vCPUs (AMD EPYC).", "single points in four functionals, with PBE0's charges and bond orders, in the DFT code, 3 runs (14 to 15 atoms): 87 to 795 s each on 8 vCPUs (AMD EPYC).", "PBE0 single points without and with spin–orbit coupling, in the DFT code (29 atoms): 377 s on 16 vCPUs (AMD EPYC).", "PBE0 single points without and with spin–orbit coupling, in the DFT code (15 atoms): 318 s on 8 vCPUs (AMD EPYC).", "PBE0 single points without and with spin–orbit coupling, in the DFT code (14 atoms): 181 s on 4 vCPUs (AMD EPYC).", "PBE0-D3(BJ) single points of the two unrelaxed fragments, in the DFT code (15 atoms): 35 s on 16 vCPUs (AMD EPYC)."]}